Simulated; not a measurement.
{"formula": "Ni(H3PO4)2(H2PO4)2", "space_group": "P-1", "property": "magnetic ordering temperature, exchange couplings and magnons", "method": {"name": "r²SCAN+U+rVV10 (U = 2.4 eV on Ni) fit to collinear orders' energies, with a classical Monte Carlo", "program": "The DFT code and UppASD 6.0.2", "known_error": "On oxides and fluorides with a U it was mostly too low, and came within a quarter of the measured ordering temperature for 7 of 9 in our first test but only 1 of 11 in a second, where it gave 0.1 to 2 times the measured one, and it was far too high for a ferromagnetic iodide."}, "notes": ["These values belong to the calculated collinear order, which may well not be the real one, and another order would have others.", "The couplings are from the energies of collinear orders, with the relaxed crystal held. 14 runs were made, in cells of up to 62 atoms. The k-meshes have 16 to 27 points.", "The model leaves out anisotropy, which can hold a collinear order against a small gain.", "The Curie–Weiss temperature is much rougher than an ordering temperature, and can have the wrong sign where couplings compete.", "A coupling's neighbours are the number of such pairs that an atom of its first site has, on average.", "With the same couplings, quantum spins S would have mean-field and Curie–Weiss temperatures (S + 1)/S times as large as these classical ones.", "With a U the couplings and magnons may still be too strong. Classical spins order too low, which can hide that in the temperature.", "The remaining notes are on the crystal's structure and ground state.", "In our tests on oxides of divalent Mn or Ni, the gap in r²SCAN with a U was mostly too narrow, by up to 1.8 eV.", "r²SCAN+U+rVV10 can choose the wrong magnetic order, or give one to a crystal that really has none."], "caution": "Some of these results are doubtful; see the notes after them.", "values": {"curie_temperature_K": null, "mean_field_temperature_K": null, "curie_weiss_temperature_K": 1.0, "model_keeps_the_order": false, "magnon_bandwidth_meV": null, "mean_spins_with_what_they_induce_μB": {"Ni": 2.0}, "chief_couplings": [{"pair": "Ni–Ni", "distance_Å": 5.2, "neighbours": 2, "J_meV": 0.14}, {"pair": "Ni–Ni", "distance_Å": 7.1, "neighbours": 2, "J_meV": -0.01}]}, "structure": {"cell": {"a": 5.201, "b": 7.097, "c": 7.968, "alpha": 100.37, "beta": 97.33, "gamma": 92.69}, "sites": [["Ni", "1a", 0, 0, 0], ["H", "2i", 0.011, 0.6338, 0.7633], ["H", "2i", 0.2265, 0.1325, 0.5741], ["H", "2i", 0.3505, 0.3187, 0.9621], ["H", "2i", 0.3645, 0.9107, 0.2643], ["H", "2i", 0.4023, 0.423, 0.3568], ["P", "2i", 0.0498, 0.3241, 0.752], ["P", "2i", 0.4316, 0.8281, 0.7712], ["O", "2i", 0.0991, 0.4971, 0.2718], ["O", "2i", 0.1034, 0.2326, 0.5667], ["O", "2i", 0.1056, 0.8158, 0.1715], ["O", "2i", 0.1579, 0.8191, 0.8177], ["O", "2i", 0.3116, 0.3952, 0.8681], ["O", "2i", 0.3499, 0.1636, 0.0818], ["O", "2i", 0.442, 0.6483, 0.6263], ["O", "2i", 0.4662, 0.0096, 0.6862]], "relaxed_in": "r²SCAN+U+rVV10 (U = 2.4 eV on Ni)", "starting_structure": "a guess, made by putting other elements into another crystal's structure, and relaxing or resizing it with learned potentials"}, "ground_state": {"method": "r²SCAN+U+rVV10", "program": "dft", "energy_above_hull_meV_per_atom": 0, "magnetic_order": "ferromagnetic", "kind_of_order_is_decided_in_this_method": false}, "notes_on_the_results": {"notes": ["They are fitted to E = −Σ J e·e over pairs of unit vectors, so a positive J favours parallel spins. There are 5 couplings, out to 8.9 Å, which take in those of longer bonds. Of the couplings, 3 are too small to tell from none, and taken as none. The fit misses the energies by 0.00 meV per spin, where those energies span 0.29 meV per spin.", "All of one atom's couplings add up to: Ni +0.26 meV.", "Cooled in UppASD, the model ends in a spiral or canted state, 0.01 meV per spin below this order. That gain is 9.4% of the cooled state's energy. In that state the Ni–Ni pairs at 7.10 Å that are parallel in this order have a mean cosine of −1.00.", "In a classical Monte Carlo (UppASD) the cooled state orders at 0.23 K, against 1.1 K in mean field. Since that state isn't the collinear order that was calculated, neither of its temperatures is given as a value. In one direction its order has next to no stiffness, since its layers or chains are hardly coupled or since couplings cancel, and a lone layer or chain of such spins never quite orders. So the Monte Carlo's figure is only an estimate: the temperature at which the order spreads across the finite sample that was simulated, or across one of its layers. Whether and where the real crystal orders would depend on its anisotropy and on quantum fluctuations, which are left out.", "The remaining notes are on the crystal's structure and ground state.", "The magnetic order is undecided, since the lowest states are too close to rank with confidence."]}, "run_times": {"this_property": ["r²SCAN+U+rVV10 single point, 14 runs (62 atoms, spin-polarised): from 9 s (3×3×3 k-mesh) to 43 s (16 k-points) on 16 vCPUs, summing to 5.8 min.", "UppASD, classical Heisenberg Monte Carlo temperature scan with the model's ground state (1 spin and 2 couplings per cell, supercells of some thousands of spins): 28 s on 16 vCPUs (AMD EPYC).", "Together these used 1.7 vCPU-hours."]}}